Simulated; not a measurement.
{"formula": "SrPdP", "space_group": "Pmc2_1", "property": "relaxed structure and formation energy", "method": {"name": "r²SCAN", "program": "dft", "known_error": "On compounds other than oxides and halides in our tests, it missed measured formation enthalpies by 0.06 eV per atom and volumes by 1.6% on average. Its competing phases and elements may have used any of our builds. Put on one zero, their energies agreed within 0.13 meV per atom in nine of ten, but about one magnetic run in fifty ended in another state."}, "notes": ["A learned potential took the relaxation's first steps, and DFT finished it. No distortion of lower symmetry was looked for, except any that an order of spins or orbitals brings, so the crystal may be unstable against one.", "The hull is built from a list of measured and predicted phases of these elements, in the same method. Most of those were relaxed by a learned potential and then loosely by DFT, which in a few left the potential's cell as it was.", "In our tests the cohesive energies of 22 transition metals missed by 0.4 eV per atom on average, and a compound carries its elements' errors in proportion.", "A label such as Sr1 counts that element's sites, in the structure's order.", "The formation energy is relative to fcc Sr (ferromagnetic in r²SCAN, unlike the real metal; the moments lower that metal by about 8 meV per Sr atom), fcc Pd (ferromagnetic in r²SCAN, unlike the real metal; the moments lower that metal by about 10 meV per Pd atom) and black P (measured enthalpies usually start from red P or else from white P, which lies higher)."], "caution": "Some of these results are doubtful; see the notes after them.", "structure": {"cell": {"a": 4.563, "b": 8.48, "c": 6.821}, "sites": [["Sr", "2a", 0, 0.0979, 0], ["Sr", "2a", 0, 0.3749, 0.4517], ["Pd", "2b", 0.5, 0.153, 0.6872], ["Pd", "2b", 0.5, 0.3447, 0.0849], ["P", "2b", 0.5, 0.1223, 0.3245], ["P", "2b", 0.5, 0.4176, 0.7604]], "relaxed_in": "r²SCAN", "before_relaxation": {"source": "a calculated one from the Alexandria database", "space_group": "Pmc2_1", "cell": {"a": 4.588, "b": 8.533, "c": 6.849}, "sites": [["Sr", "2a", 0, 0.0963, 0], ["Sr", "2a", 0, 0.3754, 0.4507], ["Pd", "2b", 0.5, 0.1522, 0.6859], ["Pd", "2b", 0.5, 0.3438, 0.0846], ["P", "2b", 0.5, 0.1223, 0.323], ["P", "2b", 0.5, 0.4178, 0.7589]]}}, "values": {"formation_energy_eV_per_atom": -1.1, "energy_above_hull_meV_per_atom": 17, "cohesive_energy_eV_per_atom": 4.19, "band_gap_eV": 0.1, "gap_is_direct": false, "least_direct_gap_eV": 0.12, "density_g_per_cm3": 5.66, "volume_Å3_per_atom": 21.99, "magnetic_order": "none", "dimensions_of_bonding": 3, "is_polar": true, "nearest_neighbours_Å": {"Pd–P": 2.3, "Sr–P": 3.13, "Sr–Pd": 3.15}, "neighbours": {"Sr1": "6 Pd (2 at 3.15, 2 at 3.16 and 2 at 3.37 Å), 4 P (2 at 3.18 and 2 at 3.19 Å) and 3 Sr (2 at 3.79 and 1 at 3.87 Å) [2 more P at 3.90 Å]", "Sr2": "6 P (2 at 3.13, 2 at 3.16 and 2 at 3.25 Å), 6 Pd (2 at 3.37, 2 at 3.40 and 2 at 3.42 Å) and 1 Sr at 3.87 Å [SrP₆ trigonal prism]", "Pd1": "3 P (1 at 2.30, 1 at 2.49 and 1 at 2.52 Å), 6 Sr (2 at 3.16 and 4 at 3.37 Å) and 1 Pd at 3.16 Å", "Pd2": "3 P (1 at 2.30, 1 at 2.34 and 1 at 2.50 Å), 2 Sr at 3.15 Å and 1 Pd at 3.16 Å", "P1": "3 Pd (1 at 2.49, 1 at 2.50 and 1 at 2.52 Å) and 6 Sr (2 at 3.18, 2 at 3.19 and 2 at 3.25 Å) [PPd₃Sr₆ tricapped trigonal prism]", "P2": "3 Pd (2 at 2.30 and 1 at 2.34 Å) and 4 Sr (2 at 3.13 and 2 at 3.16 Å)"}, "lowest_mixture_of_other_formulas": [{"formula": "Sr5Pd6P6", "space_group": "Pmma", "share_of_atoms": 0.63, "formation_energy_eV_per_atom": -1.072, "structure_is_by_analogy": true}, {"formula": "Sr3P2", "space_group": "I-42d", "share_of_atoms": 0.185, "formation_energy_eV_per_atom": -1.259, "structure_is_from": "the Materials Project"}, {"formula": "SrPd3P", "space_group": "I4_1md", "share_of_atoms": 0.185, "formation_energy_eV_per_atom": -0.86, "structure_is_from": "OQMD"}], "energy_above_that_mixture_meV_per_atom": -33}, "notes_on_the_results": {"notes": ["With a gap as narrow as this crystal's, r²SCAN can put the wrong valley lowest, as it does in Ge.", "Through its 4 P, Sr1 shares edges with 6 Sr and 2 Pd, and corners with 8 Sr (Sr–P–Sr 137 to 142°) and 8 Pd. Through its 6 P, Sr2 shares faces with 2 Sr, edges with 4 Sr and 6 Pd, and corners with 8 Sr (Sr–P–Sr 137 to 150°) and 6 Pd. Through its 3 P, Pd1 shares edges with 4 Sr, and corners with 8 Sr and 6 Pd (Pd–P–Pd 87 to 137°). Through its 3 P, Pd2 shares edges with 4 Sr, and corners with 6 Sr and 6 Pd (Pd–P–Pd 87 to 137°).", "The crystal lies 17 meV per atom above another structure of this formula, one built by analogy with a form of SrPdAs, in space group P6_3/mmc. That structure has a formation energy of −1.117 eV per atom and 22.0 Å³ per atom, and is listed with 6 atoms in its primitive cell. On its own mesh of k-points, that structure's gap is zero in r²SCAN.", "No moments survive from a start with parallel spins.", "The band gap is indirect, from a point near k = (0, 0.31, 0) to a point near k = (0, 0.38, 0). At their nearest, the two edges' k-points lie 0.06 Å⁻¹ apart. The least direct gap lies at a point near k = (0, 0.36, 0). Here k is in the reciprocal axes of the conventional cell.", "In r²SCAN, a gap as narrow as this crystal's is often half the real one, or less."]}, "run_times": {"relaxation_and_ground_state": ["The learned potential PET-MAD, first guess at the structure, which DFT may not use (12 atoms): 8 s on 4 vCPUs (AMD EPYC).", "r²SCAN single point, 5 runs (12 atoms): from 7 s (54 k-points, light settings) to 37 s (192 k-points) on 4 vCPUs, summing to 95 s.", "r²SCAN relaxation (12 atoms, 80 k-points, 7 steps): 13 s on 16 vCPUs (AMD EPYC).", "r²SCAN single point with band energies (12 atoms, 90 k-points, bands at 109 k-points): 17 s on 16 vCPUs (Intel Xeon).", "r²SCAN single point with band energies, 4 runs (12 atoms, 90 k-points): from 11 s (bands at 7 k-points) to 30 s (bands at 18 k-points) on 4 vCPUs, summing to 64 s.", "Together these used 19 vCPU-minutes."]}}